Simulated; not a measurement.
{"formula": "Pb2ZnO2Br2", "space_group": "C2/m", "property": "refractive index and optical absorption", "method": {"name": "r²SCAN+rVV10 by independent particles, moved to HSE06's gap, without excitons, local fields, phonons or spin–orbit coupling", "program": "dft", "known_error": "In our tests on 54 crystals with direct gaps over 1.2 eV, it missed the refractive index measured below the gap by 3% on average, while Abbe numbers were about a quarter too high, and absorption near the edge was often only half the measured."}, "notes": ["Local fields would lower the index and the absorption most for light polarised perpendicular to its layers. In our tests on four layered semiconductors, that index less the one within the layers was 0.2 to 0.6 too high, so a large birefringence may be half the real one, and a small one many times too small or of the wrong sign. If p, d or f levels of Pb form a band edge, spin–orbit coupling mixes them, which can brighten a weak or forbidden transition, though not one that parity forbids, and can shrink the spread between polarisations.", "The onsets share the error of HSE06's gap. In our tests on ten halides of Tl or Pb, HSE06 without spin–orbit coupling missed the measured gap by 0.3 eV on average, either way.", "In our tests on five halides of Tl or Pb, HSE06's gap with the coupling was 0.4 to 1.0 eV narrower than the measured one.", "Coordinates of k are in the reciprocal axes of the conventional cell.", "The remaining notes are on the crystal's structure and ground state.", "The gap in r²SCAN+rVV10 is typically 20 to 30% too narrow, by our tests.", "With spin–orbit coupling a gap in r²SCAN+rVV10 is usually too narrow, so it needn't be nearer the real one than the gap without."], "caution": "Some of these results are doubtful; see the notes after them.", "structure": {"cell": {"a": 11.595, "b": 3.871, "c": 7.792, "beta": 121.82}, "sites": [["Pb", "4i", 0.19, 0, 0.7668], ["Zn", "2a", 0, 0, 0], ["O", "4i", 0.1799, 0, 0.0595], ["Br", "4i", 0.4344, 0, 0.6947]], "relaxed_in": "r²SCAN+rVV10", "starting_structure": "a calculated one from the Alexandria database"}, "values": {"refractive_index_at_long_wavelengths": 2.28, "electronic_permittivity": 5.19, "refractive_index_at_589_nm": 2.38, "refractive_index_at_589_nm_by_polarisation": {"nearly perpendicular to the ab plane": 2.3, "along b": 2.37, "at 9° from a": 2.45}, "birefringence_at_long_wavelengths": 0.126, "birefringence_at_589_nm": 0.15, "abbe_number": 17, "onset_of_direct_absorption_at_1_per_μm_eV": 3.53, "onset_above_band_gap_eV": 0.33, "onset_of_direct_absorption_at_10_per_μm_eV": 4.29, "direct_absorption_at_589_nm_per_μm": 0, "efficiency_of_an_ideal_solar_cell_0.5_μm_thick_by_direct_absorption_percent": 1.1}, "ground_state": {"method": "r²SCAN+rVV10", "program": "dft", "energy_above_hull_meV_per_atom": 17, "magnetic_order": "none"}, "notes_on_the_results": {"notes": ["Every transition is moved up by 0.53 eV, which makes the least direct gap 3.37 eV, as in HSE06. The band gap in HSE06 is 3.20 eV, and without phonons nothing is absorbed between the two.", "The transition across r²SCAN+rVV10's least direct gap, at a point near k = (1.05, 0, −0.23), is weak: its Kane energy 2|p|²/m is 0.52 eV, as a mean over polarisations. The first transition at that point whose mean Kane energy is 1 eV or more lies 0.55 eV higher.", "Some polarisation reaches 1 per μm at 3.39 eV, and at 4.22 eV all of them do, a spread of 0.83 eV. The first polarisation lies at 44° from a and the last along b, 90° apart.", "Up to 10 eV, the mean ε₂, smoothed by 0.1 eV, has a peak of 8.0 at 6.3 eV.", "Sunlight (AM1.5G) offers 1.1 mA/cm² above the band gap of 3.20 eV, of which a film 500 nm thick on a mirror, with no reflection at its front, absorbs 0.4 by direct transitions. With only the radiative loss of a perfect absorber with that gap, a film's efficiency would be 1.1%.", "Spin–orbit coupling, which is left out, narrows the least direct gap by 0.25 eV, and may move the onsets by as much."]}, "run_times": {"this_property": ["HSE06 single point with band energies (7 atoms, 72 k-points, bands at 6 k-points): 21 s on 16 vCPUs (Intel Xeon).", "r²SCAN+rVV10 single point with independent-particle optics (7 atoms, 120 k-points, 60-point k-mesh for the optics, 62 bands, k·p interpolation between the k-points): 58 s on 4 vCPUs (Intel Xeon).", "r²SCAN+rVV10 single point with independent-particle optics (7 atoms, 120 k-points, 1 k-point for the optics, 14 empty bands): 32 s on 4 vCPUs (Intel Xeon).", "Together these used 12 vCPU-minutes."]}}